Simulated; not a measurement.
{"film": "amorphous In–Ga–Zn oxide (In:Ga:Zn = 1:1:2)", "defect": "one added H", "method": "Plane-wave PAW DFT in VASP 6.6.1, with the potentials In_d, Ga_d_GW, Zn, O and H, at 450 eV, in a periodic amorphous cell of about 72 metal atoms, made self-consistent at the one k-point (¼, ¼, ¼). Each run begins with a rough one in PBEsol, which in a charged cell gives a BRMIX warning, as it starts from neutral atoms. Every run is a single point at a structure that r²SCAN relaxed in our DFT code, in a cell that a learned potential had quenched. A defect's structure is a minimum from a search about one site. It needn't be the lowest there, nor its charge the stable one. The cell has one defect for about 100 O, and a uniform background cancels any charge. Its O are matched to the perfect film's by the least movement, which also names any vacant site, and a distance from the defect is from the nearest of that site and its H. r²SCAN and LAK are meta-GGAs, and HSE06 is a screened hybrid. A shift is a core electron's binding energy, as XPS sees it, less its element's mean in the perfect cell. An initial-state shift has no hole, and is that of the depth of r²SCAN's 1s level, for the metals too. A shift with the hole comes from the cost in total energy of taking an electron from one atom's O 1s, In 3d, Ga 2p or Zn 2p shell and out of the cell, while the valence electrons relax, without spin, and the atoms and the other core electrons are held. That cost less the 1s level's depth is set against its mean over eight O, or two atoms of that metal, drawn at random from the perfect cell, and the difference is added to the initial-state shift. A defect's cell is aligned with the perfect one on the levels of the half of the atoms that lie furthest from the defect. The atoms described are any hydroxyl's O, the nearest metal to any H on metal and, where electrons are trapped, the nearby metal or pair of metals whose spheres gain most s electrons in r²SCAN. Beside an H, those must also match the metals that hold the electrons in our DFT code. If that leaves no O or no metal, the most changed one is added, which is that within 4 Å whose 1s level the defect moves most, up or down. In, Ga and Zn count as bonded to O within 2.65, 2.35 and 2.5 Å, and to H within 2.45, 2.2 and 2.25, and H to O within 1.3. Sites with no such form, which can be most of them, give no value. Two sites that lead to one form count once, and a quantity is over those that have it in all its methods.", "film's_making": "The film is modelled by 8 cubic, periodic and stoichiometric cells of 162 atoms, with no surface and no hydrogen of their own. A learned potential cooled each from a melt, at 30 K/ps from 1,900 to 700 K, at no pressure. Most compositions were cooled more slowly, but those like this one then tend to crystallise. r²SCAN relaxed the cells to zero pressure, though a cube keeps a shear stress of about 1 GPa, and aged them: it put a vacancy (neutral, and +2) or a proton at each O, or a hydride beside each metal atom, relaxed, undid that and relaxed again, and kept any form that was over 0.04 eV lower with no O–O or metal–metal bond. A wider search can still find lower ones. A sputtered or ALD film isn't made so, and its structure may differ.", "known_errors": "An initial-state shift can have the wrong sign beside a defect: in our first 450 or so defects, r²SCAN's hole added 0.4 to 1.0 eV at a hydroxyl, and took 0.3 to 1.0 eV from a metal with trapped electrons, 0.2 ± 0.1 from a hydride's metal and 0.1 ± 0.2 from an O beside a vacancy. Beside a charged defect that was alone, with no free carriers, the shifts would be roughly 0.2 eV higher for each positive charge and lower for each negative one, which can be 100% of them, and that isn't added. The few drawn atoms leave the zero of the shifts with a hole unsure by about 0.04 eV, or 8% of a shift of 0.5 eV. In five defects' cells, a cutoff of 600 eV or four k-points moved r²SCAN's shifts by at most 0.01 eV, or 2% of their mean size. Between gases, such shifts were within about 5% of those of PySCF with all electrons, though each metal had only two or three gases. No larger cell was tried, and no second code has repeated a film.", "lab_check": "Against hydroxyls' measured O 1s shifts in eight crystalline hydroxides and oxyhydroxides, r²SCAN's were 14% (0.16 eV) off on average, mostly too small, which passes our bar of 25%. LAK's and HSE06's were 12% off. In amorphous InGaZnO₄, ZnGa₂O₄ and ZnAl₂O₄, seven separations of O 1s from a metal's line, less the same in that metal's own oxide, were 92% (0.23 eV) off in r²SCAN, which misses that bar, though the sources themselves scatter by 0.1 to 0.3 eV. The shifts of metal–metal bonds in GaSe and InSe had the right sign and were 33% too small, but are too few for a test. No shift at a vacancy or a hydride was checked.", "summary_of": "XPS shifts", "density_g/cm³": 5.67, "cells": 8, "the Ga 2p shift of a metal with a share of the trapped electrons at charge −1 (with two electrons trapped on metals), with the hole, in eV": {"values": 8, "how_many_of_those_are_of_a_form_that": {"leaves a lasting rearrangement of the film": 6, "is of a sort that in HSE06 is almost never as stable as charge +1, except in Ga-rich films with no In": 8, "relaxes to another structure in HSE06": 1, "is shallow in r²SCAN, and may ionise in a larger cell": 2}, "mean": {"r²SCAN": -0.58, "LAK": -0.62, "HSE06": -0.64}, "standard_deviation": {"r²SCAN": 0.1, "LAK": 0.08, "HSE06": 0.12}, "least": {"r²SCAN": -0.74, "LAK": -0.75, "HSE06": -0.81}, "most": {"r²SCAN": -0.5, "LAK": -0.54, "HSE06": -0.53}}, "the Ga 2p shift of the most changed metal within 4 Å at charge +1, with the hole, in eV": {"values": 11, "how_many_of_those_are_of_a_form_that": {"leaves a lasting rearrangement of the film": 1}, "mean": {"r²SCAN": 0.24, "LAK": 0.25, "HSE06": 0.26}, "standard_deviation": {"r²SCAN": 0.2, "LAK": 0.23, "HSE06": 0.21}, "least": {"r²SCAN": -0.22, "LAK": -0.29, "HSE06": -0.23}, "most": {"r²SCAN": 0.54, "LAK": 0.58, "HSE06": 0.55}}, "the Ga 2p shift of the nearest metal to an H on metal at charge −1, with the hole, in eV": {"values": 9, "how_many_of_those_are_of_a_form_that": {"is of a sort that usually isn't the lowest at this charge": 9, "leaves a lasting rearrangement of the film": 3}, "mean": {"r²SCAN": -0.12, "LAK": -0.11, "HSE06": -0.13}, "standard_deviation": {"r²SCAN": 0.16, "LAK": 0.16, "HSE06": 0.17}, "least": {"r²SCAN": -0.34, "LAK": -0.36, "HSE06": -0.37}, "most": {"r²SCAN": 0.22, "LAK": 0.18, "HSE06": 0.2}, "mean_by_the_atom's_neighbours,_or_for_a_hydroxyl's_H_by_its_O's": {"3 O and 1 H (4 values)": {"r²SCAN": -0.13, "LAK": -0.16, "HSE06": -0.15}, "4 O and 1 H (4 values)": {"r²SCAN": -0.11, "LAK": -0.09, "HSE06": -0.12}}}, "the In 3d shift of a metal with a share of the trapped electrons at charge −1 (with two electrons trapped on metals), with the hole, in eV": {"values": 29, "how_many_of_those_are_of_a_form_that": {"leaves a lasting rearrangement of the film": 18, "is of a sort that in HSE06 is almost never as stable as charge +1, except in Ga-rich films with no In": 29, "relaxes to another structure in HSE06": 1, "is shallow in r²SCAN, and may ionise in a larger cell": 18, "lies over another that a wider search found at its site": 7}, "mean": {"r²SCAN": -0.51, "LAK": -0.52, "HSE06": -0.59}, "standard_deviation": {"r²SCAN": 0.31, "LAK": 0.32, "HSE06": 0.36}, "least": {"r²SCAN": -1.18, "LAK": -1.18, "HSE06": -1.4}, "most": {"r²SCAN": 0.01, "LAK": 0.02, "HSE06": 0.01}, "mean_by_the_atom's_neighbours,_or_for_a_hydroxyl's_H_by_its_O's": {"3 O (9 values)": {"r²SCAN": -0.41, "LAK": -0.41, "HSE06": -0.45}, "4 O (14 values)": {"r²SCAN": -0.51, "LAK": -0.53, "HSE06": -0.6}, "5 O (5 values)": {"r²SCAN": -0.63, "LAK": -0.65, "HSE06": -0.77}}}, "the In 3d shift of the most changed metal within 4 Å at charge +1, with the hole, in eV": {"values": 6, "how_many_of_those_are_of_a_form_that": {"leaves a lasting rearrangement of the film": 2}, "mean": {"r²SCAN": 0.13, "LAK": 0.14, "HSE06": 0.15}, "standard_deviation": {"r²SCAN": 0.25, "LAK": 0.25, "HSE06": 0.25}, "least": {"r²SCAN": -0.29, "LAK": -0.29, "HSE06": -0.28}, "most": {"r²SCAN": 0.42, "LAK": 0.43, "HSE06": 0.43}}, "the O 1s shift of a hydroxyl's O at charge +1, with the hole, in eV": {"values": 34, "how_many_of_those_are_of_a_form_that": {"lies over another that a wider search found at its site": 3, "leaves a lasting rearrangement of the film": 7}, "mean": {"r²SCAN": 1.53, "LAK": 1.67, "HSE06": 1.57}, "standard_deviation": {"r²SCAN": 0.4, "LAK": 0.41, "HSE06": 0.42}, "least": {"r²SCAN": 0.78, "LAK": 0.88, "HSE06": 0.77}, "most": {"r²SCAN": 2.36, "LAK": 2.5, "HSE06": 2.42}, "mean_by_the_atom's_neighbours,_or_for_a_hydroxyl's_H_by_its_O's": {"GaZn (4 values)": {"r²SCAN": 1.79, "LAK": 1.94, "HSE06": 1.83}, "In2Zn (7 values)": {"r²SCAN": 1.48, "LAK": 1.62, "HSE06": 1.51}, "InGa (3 values)": {"r²SCAN": 1.45, "LAK": 1.61, "HSE06": 1.5}, "InGaZn (3 values)": {"r²SCAN": 1.89, "LAK": 2.01, "HSE06": 1.93}, "InZn2 (9 values)": {"r²SCAN": 1.51, "LAK": 1.63, "HSE06": 1.54}, "Zn3 (3 values)": {"r²SCAN": 1.46, "LAK": 1.57, "HSE06": 1.48}}}, "the O 1s shift of a hydroxyl's O at charge −1 (with two electrons trapped on metals), with the hole, in eV": {"values": 33, "how_many_of_those_are_of_a_form_that": {"leaves a lasting rearrangement of the film": 20, "is of a sort that in HSE06 is almost never as stable as charge +1, except in Ga-rich films with no In": 33, "relaxes to another structure in HSE06": 1, "is shallow in r²SCAN, and may ionise in a larger cell": 17, "lies over another that a wider search found at its site": 8}, "mean": {"r²SCAN": 1.05, "LAK": 1.15, "HSE06": 1.04}, "standard_deviation": {"r²SCAN": 0.43, "LAK": 0.45, "HSE06": 0.45}, "least": {"r²SCAN": 0.17, "LAK": 0.24, "HSE06": 0.1}, "most": {"r²SCAN": 1.87, "LAK": 2.0, "HSE06": 1.92}, "mean_by_the_atom's_neighbours,_or_for_a_hydroxyl's_H_by_its_O's": {"GaZn (3 values)": {"r²SCAN": 0.91, "LAK": 1.01, "HSE06": 0.91}, "In2Ga (3 values)": {"r²SCAN": 1.18, "LAK": 1.3, "HSE06": 1.17}, "InGaZn (4 values)": {"r²SCAN": 1.16, "LAK": 1.26, "HSE06": 1.15}, "InZn2 (12 values)": {"r²SCAN": 0.93, "LAK": 1.03, "HSE06": 0.91}, "Zn3 (4 values)": {"r²SCAN": 0.88, "LAK": 0.93, "HSE06": 0.81}}}, "the O 1s shift of the most changed O within 4 Å at charge −1, with the hole, in eV": {"values": 33, "how_many_of_those_are_of_a_form_that": {"is of a sort that usually isn't the lowest at this charge": 33, "leaves a lasting rearrangement of the film": 13, "lies over another that a wider search found at its site": 1}, "mean": {"r²SCAN": -0.29, "LAK": -0.29, "HSE06": -0.29}, "standard_deviation": {"r²SCAN": 0.38, "LAK": 0.38, "HSE06": 0.39}, "least": {"r²SCAN": -1.04, "LAK": -1.04, "HSE06": -1.08}, "most": {"r²SCAN": 0.45, "LAK": 0.45, "HSE06": 0.47}, "mean_by_the_atom's_neighbours,_or_for_a_hydroxyl's_H_by_its_O's": {"In2Ga (4 values)": {"r²SCAN": -0.53, "LAK": -0.51, "HSE06": -0.52}, "In2GaZn (3 values)": {"r²SCAN": -0.36, "LAK": -0.36, "HSE06": -0.36}, "In2Zn2 (5 values)": {"r²SCAN": -0.27, "LAK": -0.29, "HSE06": -0.26}, "InGa2 (3 values)": {"r²SCAN": 0.0, "LAK": 0.03, "HSE06": 0.01}, "InGaZn (5 values)": {"r²SCAN": -0.62, "LAK": -0.62, "HSE06": -0.64}, "InGaZn2 (4 values)": {"r²SCAN": 0.13, "LAK": 0.13, "HSE06": 0.14}}}, "the Zn 2p shift of a metal with a share of the trapped electrons at charge −1 (with two electrons trapped on metals), with the hole, in eV": {"values": 11, "how_many_of_those_are_of_a_form_that": {"lies over another that a wider search found at its site": 5, "is of a sort that in HSE06 is almost never as stable as charge +1, except in Ga-rich films with no In": 11, "leaves a lasting rearrangement of the film": 7, "is shallow in r²SCAN, and may ionise in a larger cell": 3}, "mean": {"r²SCAN": 0.01, "LAK": -0.05, "HSE06": -0.05}, "standard_deviation": {"r²SCAN": 0.28, "LAK": 0.3, "HSE06": 0.32}, "least": {"r²SCAN": -0.46, "LAK": -0.57, "HSE06": -0.61}, "most": {"r²SCAN": 0.4, "LAK": 0.39, "HSE06": 0.35}}, "the Zn 2p shift of the most changed metal within 4 Å at charge +1, with the hole, in eV": {"values": 17, "how_many_of_those_are_of_a_form_that": {"lies over another that a wider search found at its site": 3, "leaves a lasting rearrangement of the film": 4}, "mean": {"r²SCAN": 0.21, "LAK": 0.21, "HSE06": 0.23}, "standard_deviation": {"r²SCAN": 0.28, "LAK": 0.3, "HSE06": 0.3}, "least": {"r²SCAN": -0.28, "LAK": -0.3, "HSE06": -0.28}, "most": {"r²SCAN": 0.59, "LAK": 0.59, "HSE06": 0.63}}, "the Zn 2p shift of the nearest metal to an H on metal at charge −1, with the hole, in eV": {"values": 22, "how_many_of_those_are_of_a_form_that": {"is of a sort that usually isn't the lowest at this charge": 22, "leaves a lasting rearrangement of the film": 8, "lies over another that a wider search found at its site": 1}, "mean": {"r²SCAN": -0.05, "LAK": -0.08, "HSE06": -0.06}, "standard_deviation": {"r²SCAN": 0.28, "LAK": 0.3, "HSE06": 0.3}, "least": {"r²SCAN": -0.57, "LAK": -0.62, "HSE06": -0.59}, "most": {"r²SCAN": 0.71, "LAK": 0.73, "HSE06": 0.73}, "mean_by_the_atom's_neighbours,_or_for_a_hydroxyl's_H_by_its_O's": {"3 O and 1 H (16 values)": {"r²SCAN": -0.01, "LAK": -0.05, "HSE06": -0.02}, "4 O and 1 H (5 values)": {"r²SCAN": -0.12, "LAK": -0.14, "HSE06": -0.16}}}, "the change from the perfect film in the mean initial-state shift of the O other than a hydroxyl's within 4 Å of the defect at charge +1, in eV": {"values": 34, "how_many_of_those_are_of_a_form_that": {"lies over another that a wider search found at its site": 3, "leaves a lasting rearrangement of the film": 7}, "mean": {"r²SCAN": 0.11}, "standard_deviation": {"r²SCAN": 0.08}, "least": {"r²SCAN": -0.09}, "most": {"r²SCAN": 0.26}}, "the change from the perfect film in the mean initial-state shift of the O other than a hydroxyl's within 4 Å of the defect at charge −1 (with two electrons trapped on metals), in eV": {"values": 33, "how_many_of_those_are_of_a_form_that": {"leaves a lasting rearrangement of the film": 20, "is of a sort that in HSE06 is almost never as stable as charge +1, except in Ga-rich films with no In": 33, "relaxes to another structure in HSE06": 1, "is shallow in r²SCAN, and may ionise in a larger cell": 17, "lies over another that a wider search found at its site": 8}, "mean": {"r²SCAN": -0.05}, "standard_deviation": {"r²SCAN": 0.12}, "least": {"r²SCAN": -0.27}, "most": {"r²SCAN": 0.14}}, "the change from the perfect film in the mean initial-state shift of the O within 4 Å of the defect at charge −1, in eV": {"values": 33, "how_many_of_those_are_of_a_form_that": {"is of a sort that usually isn't the lowest at this charge": 33, "leaves a lasting rearrangement of the film": 13, "lies over another that a wider search found at its site": 1}, "mean": {"r²SCAN": -0.12}, "standard_deviation": {"r²SCAN": 0.11}, "least": {"r²SCAN": -0.42}, "most": {"r²SCAN": 0.1}}, "the change from the perfect film in the number of the cell's O other than a hydroxyl's with an initial-state shift of over +0.8 eV at charge +1": {"values": 34, "how_many_of_those_are_of_a_form_that": {"lies over another that a wider search found at its site": 3, "leaves a lasting rearrangement of the film": 7}, "mean": {"r²SCAN": 0.74}, "standard_deviation": {"r²SCAN": 1.11}, "least": {"r²SCAN": -1.0}, "most": {"r²SCAN": 4.0}}, "the change from the perfect film in the number of the cell's O other than a hydroxyl's with an initial-state shift of over +0.8 eV at charge −1 (with two electrons trapped on metals)": {"values": 33, "how_many_of_those_are_of_a_form_that": {"leaves a lasting rearrangement of the film": 20, "is of a sort that in HSE06 is almost never as stable as charge +1, except in Ga-rich films with no In": 33, "relaxes to another structure in HSE06": 1, "is shallow in r²SCAN, and may ionise in a larger cell": 17, "lies over another that a wider search found at its site": 8}, "mean": {"r²SCAN": 0.0}, "standard_deviation": {"r²SCAN": 0.97}, "least": {"r²SCAN": -2.0}, "most": {"r²SCAN": 3.0}}, "the change from the perfect film in the number of the cell's O with an initial-state shift of over +0.8 eV at charge −1": {"values": 33, "how_many_of_those_are_of_a_form_that": {"is of a sort that usually isn't the lowest at this charge": 33, "leaves a lasting rearrangement of the film": 13, "lies over another that a wider search found at its site": 1}, "mean": {"r²SCAN": -0.03}, "standard_deviation": {"r²SCAN": 0.98}, "least": {"r²SCAN": -2.0}, "most": {"r²SCAN": 2.0}}}